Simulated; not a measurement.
{"step": "Rh(CH2CHCHCH2)(Cp)* + O* → Rh(cyclo[CCHCHCHCH])(CH2CHCHCH2)* + OH*", "abbreviations": {"Cp": "cyclopentadienyl, C5H5"}, "face": "Rh(211)", "about": "Part of a network of reactions for the thermal atomic layer deposition of Rh on itself. The slab was cut from the crystal at rev-vdW-DF2's lattice (a = 3.811 Å), and is 8.4 Å thick, with its lowest 50% of atoms held. It has (111) terraces three atoms wide, between (100) steps. In rev-vdW-DF2's tests of this slab with Cl, CO and an adatom, a finer k-mesh than the energies' moved an energy of adsorption by up to 0.02 eV (1.3%), a wider cell (where the site was the same) by 0.006 eV (0.4%), and more held layers by 0.03 eV (1.7%), where the percentages are of those energies' mean size. The clean slab has no moment in rev-vdW-DF2, but r²SCAN+rVV10 has a magnetic state that is 2 meV an atom lower, which isn't used.", "method": "Plane-wave PAW DFT in our DFT code. rev-vdW-DF2 made the structures and vibrations, from starts that learned potentials proposed, and r²SCAN+rVV10, optB88-vdW and RPBE are single points on those structures. optB88-vdW is close kin to rev-vdW-DF2, so their agreement shows little, and RPBE has no dispersion, so it binds large fragments too weakly. A star marks what is adsorbed. Each fragment is alone in its cell on a clean face, where a film that grows is crowded and rough. Energies are electronic, with no zero-point energy unless they say so. The slab is Rh120, with its lowest 60 atoms held, in a cell of 1.78 nm² by 25 Å, with a dipole correction. Its k-mesh is 2×2 shifted for structures and 2×2 shifted for energies, which are extrapolated from a Gaussian smearing of 0.2 eV. Each energy had a search for lower electronic states. rev-vdW-DF2's also tested for a magnet, and the other methods have spin only where it found one. Wavenumbers are with the slab held still, so by the reduced mass the stretch of a bond to one of its atoms is too low, by up to about half where that atom is much the lighter. Reactants and products are each at their lowest found, and apart, from runs that aren't among those timed here. For a metal complex that any cycle doses, a whole silane, H2, O2, O3 and N2O, that is only among the forms in which it lands from the gas. Atoms count as bonded within 1.22 times the sum of their covalent radii plus 0.1 Å, and hollows of different stacking aren't told apart.", "search": "The learned potential PET-MAD began 36 scans and 80 guesses with the bonds half made, and refined the lowest, which it also tried at 24 other places. Another learned potential climbed from 32 copies of the lowest tops. DFT tried 2 of the lowest paths, and a lower one may exist. Moves between sites and conformers are taken to be faster than the step. One calculator jumped between all these structures, which is the likely cause of any warning on its trajectory's energy.", "known_errors": ["Against 15 barriers of small molecules on Ru, Rh, Ir and NiAl, derived from measurements (three are those of functionals that match molecular beams, one of them RPBE), the mean absolute error was 0.41 eV (46% of the mean size) in rev-vdW-DF2, 0.50 (55%) in r²SCAN+rVV10, 0.35 (39%) in optB88-vdW and 0.16 (18%) in RPBE. On average rev-vdW-DF2 put the 7 from the gas 0.56 eV (77%) too low, the 5 splittings on the surface 0.29 eV (31%) too low and the 3 recombinations 0.28 eV (22%) too high. In rev-vdW-DF2, 29 differences between them of over 0.2 eV (0.87 on average) were 58% off, and 86% had the right sign. So rev-vdW-DF2 missed our pass mark (0.2 eV and 25%, with differences under 50% off and 85% right in sign). RPBE met it. Trends between faces are barely tested. No measured case had a halogen, a precursor or a large ligand, or was on Mo or a silicide.", "In all 26 whole reactions that were checked against tabulated enthalpies (of metal halides, carbonyls and RuO₄), all four methods put the way from the gaseous precursor to the film too far uphill, by a mean 1.6 to 1.9 eV a molecule (47% to 57% of the mean size). Their spread doesn't show this error, and how it's shared among the steps is unknown.", "A random 162 steps were searched again on PET-MAD alone, about three times as hard and from another seed. In rev-vdW-DF2 its top was over 0.1 eV lower (about 14% of a typical barrier) in 24, and that much higher in 11. Only 10 of the lower ones were converged saddles that lead to the products, and those were at most 0.5 eV lower.", "As a test of the program alone, VASP made r²SCAN+rVV10 single points on the same structures for 1099 steps of smaller fragments without spin. Its barriers differed from our DFT code's by a mean 0.004 eV (0.6% of their mean size), and by at most 0.03."], "outcome": "The top is a saddle that was converged on DFT's forces, with a negative curvature along its mode. DFT relaxations from its two sides gave the structures before and after it. Those could stop at 0.05 eV/Å, so either may be a shelf and no true minimum. It's the highest point of a path of several stages, not all of which DFT followed.", "top_above_the_reactants_eV": {"rev-vdW-DF2": 1.64, "r²SCAN+rVV10": 1.67, "optB88-vdW": 1.67, "RPBE": 1.72, "range": "0.08 eV, 5% of their mean size (0.03 eV without RPBE)"}, "reaction_energy_eV": {"rev-vdW-DF2": -1.1, "r²SCAN+rVV10": -1.2, "optB88-vdW": -1.0, "RPBE": -1.16, "range": "0.20 eV, 18% of their mean size (0.20 eV without RPBE)", "signs": "agree"}, "rates": {"about": "By transition-state theory, at kT/h over the highest in free energy of the top and the two sides, with no tunnelling, diffusion or count of equivalent paths. Where two fragments meet, a constant is per site, and is to be multiplied by both coverages. The adsorbate's atoms vibrate harmonically on a rigid slab, with imaginary modes and those under 50 cm⁻¹ raised to that, which understates the entropy of what is loosely bound.", "°C": [200, 300, 400], "forward": {"rev-vdW-DF2_zero_point_change_to_the_top_eV": -0.12, "rev-vdW-DF2_prefactor_over_the_top_at_300_°C_per_s": "6.1e+12", "log10_rate_constant_per_s": {"rev-vdW-DF2": [-3.4, -0.5, 1.5], "r²SCAN+rVV10": [-3.8, -0.9, 1.2], "optB88-vdW": [-3.8, -0.8, 1.2], "RPBE": [-4.3, -1.2, 0.9], "range": [0.9, 0.7, 0.6], "range_without_RPBE": [0.4, 0.4, 0.3]}}, "backward": {"rev-vdW-DF2_zero_point_change_to_the_top_eV": -0.16, "rev-vdW-DF2_prefactor_over_the_top_at_300_°C_per_s": "5.9e+12", "log10_rate_constant_per_s": {"rev-vdW-DF2": [-14.7, -9.8, -6.4], "r²SCAN+rVV10": [-16.1, -11.0, -7.5], "optB88-vdW": [-14.1, -9.3, -6.0], "RPBE": [-16.2, -11.1, -7.5], "range": [2.1, 1.8, 1.5], "range_without_RPBE": [2.0, 1.7, 1.5]}}}, "in_rev-vdW-DF2": {"apart": {"Rh(CH2CHCHCH2)(Cp)*": "Rh to 5 Rh; C to 2 Rh; C to 1 Rh (×4)", "O*": "O to 2 Rh", "Rh(cyclo[CCHCHCHCH])(CH2CHCHCH2)*": "Rh to 5 Rh; C to 2 Rh (×2); C to 1 Rh (×5)", "OH*": "O to 2 Rh"}, "along_the_path": {"before": {"eV_against_the_top_on_the_structures_mesh": -1.29, "parting_C14–H15_Å": 1.11, "forming_H15–O22_Å": 2.62, "bonded": "Rh to 5 Rh; C to 1 Rh (×5); O to 3 Rh"}, "top": {"eV_against_the_top_on_the_structures_mesh": 0.0, "parting_C14–H15_Å": 1.48, "forming_H15–O22_Å": 1.25, "bonded": "Rh to 5 Rh; C to 1 Rh (×4); C to 2 Rh; H to 1 Rh; O to 3 Rh"}, "after": {"eV_against_the_top_on_the_structures_mesh": -1.09, "parting_C14–H15_Å": 3.1, "forming_H15–O22_Å": 0.98, "bonded": "Rh to 5 Rh; C to 1 Rh (×4); C to 2 Rh; O to 2 Rh"}}, "at_the_top": {"bonds_to_the_slab_Å": {"Rh1–Rh(s)": [2.59, 2.64, 2.67, 2.68, 2.71], "C2–Rh(s)": [2.12], "C5–Rh(s)": [2.27], "C7–Rh(s)": [2.19], "C12–Rh(s)": [2.12], "C14–Rh(s)": [2.2, 2.29], "H15–Rh(s)": [1.95], "O22–Rh(s)": [2.06, 2.19, 2.2]}, "own_bonds_Å": {"C2–C5": 1.43, "C5–C7": 1.47, "Rh1–C9": 2.15, "C7–C9": 1.48, "C12–C14": 1.48, "C14–C16": 1.44, "Rh1–C18": 2.35, "C16–C18": 1.42, "Rh1–C20": 2.25, "C12–C20": 1.47, "C18–C20": 1.44, "H15–O22": 1.25}, "bader_charge_e": -0.89, "bader_charges_e": {"Rh1": 0.21, "C2": -0.1, "C5": -0.1, "C7": -0.07, "C9": -0.11, "C12": -0.1, "C14": -0.34, "C16": -0.02, "C18": -0.09, "C20": -0.1, "O22": -0.88}, "work_function_eV": {"clean": 5.14, "with_it": 4.67}, "d_band_centre_of_the_bonded_atoms_when_clean_eV": -1.77, "largest_move_of_a_slab_atom_Å": 0.12, "wavenumbers_cm-1": "1589i 68 77 88 103 133 148 154 176 194 199 256 269 295 304 326 344 357 422 426 472 530 548 583 632 693 723 751 771 775 801 825 834 859 878 908 949 959 965 1001 1030 1052 1086 1089 1145 1161 1166 1233 1253 1308 1336 1339 1350 1387 1391 1431 2757 2929 2957 3004 3010 3076 3092 3095 3104 3119", "structure_Å": "Rh1 0.00 0.00 0.84; C2 3.81 2.02 2.19; H3 4.74 2.34 2.67; H4 3.45 1.03 2.48; C5 2.86 3.01 1.81; H6 3.14 4.07 2.01; C7 1.43 2.81 1.56; H8 0.84 3.74 1.64; C9 0.72 1.61 2.06; H10 -0.26 1.90 2.47; H11 1.32 1.07 2.81; C12 -1.98 -1.87 2.13; H13 -3.03 -1.84 2.43; C14 -1.26 -3.10 1.76; H15 -2.32 -4.12 1.62; C16 0.12 -2.85 2.05; H17 0.94 -3.55 1.86; C18 0.30 -1.55 2.58; H19 1.22 -1.19 3.05; C20 -0.99 -0.91 2.64; H21 -1.25 -0.10 3.33; O22 -3.23 -4.69 0.97; Rh(s) -0.23 1.32 -1.37; Rh(s) 0.35 -1.36 -1.40; Rh(s) 2.18 0.39 -0.67; Rh(s) -2.42 0.89 0.01; Rh(s) -1.86 -1.73 0.03; Rh(s) 4.04 2.14 0.08; Rh(s) 1.63 3.04 -0.61; Rh(s) -1.27 -4.44 0.01; Rh(s) -3.79 -3.54 -0.65; Rh(s) -3.22 -6.18 -0.65"}}, "notes": ["Whatever has over nine atoms other than H is in a wider cell than the rest. Each energy is taken against its own cell's clean slab."], "doubts": ["Some of these results are doubtful; see the notes after them."], "notes_on_the_results": {"doubts": ["Rh(cyclo[CCHCHCHCH])(CH2CHCHCH2)* has a ring that lies on the slab, and holds its Rh by only one carbon, so it's well on the way to splitting."]}, "run_times": ["a search for a fragment's poses with the learned potential PET-MAD (141 atoms): 1,648 s on 16 vCPUs (AMD EPYC).", "a search for a step's saddles with the learned potential PET-MAD (142 atoms): 5,585 s on 16 vCPUs (AMD EPYC).", "rev-vdW-DF2 search for a saddle and its ends in our DFT code, with the learned potential PET-MAD choosing the steps (142 atoms): 9,695 s on 16 vCPUs (Intel Xeon).", "rev-vdW-DF2 relaxation of a slab in our DFT code (120 atoms): 124 s on 16 vCPUs (AMD EPYC).", "rev-vdW-DF2 single point on a slab in our DFT code, with a search for lower electronic states, 3 runs (120 to 142 atoms): 351 to 678 s each on 16 vCPUs (AMD EPYC, Intel Xeon).", "r²SCAN+rVV10 single point on a slab in our DFT code, with a search for lower electronic states, 2 runs (120 to 142 atoms): 295 to 583 s each on 16 vCPUs (AMD EPYC, Intel Xeon).", "optB88-vdW single point on a slab in our DFT code, with a search for lower electronic states, 2 runs (120 to 142 atoms): 85 to 306 s each on 16 vCPUs (AMD EPYC, Intel Xeon).", "RPBE single point on a slab in our DFT code, with a search for lower electronic states, 2 runs (120 to 142 atoms): 102 to 174 s each on 16 vCPUs (AMD EPYC, Intel Xeon).", "searches for saddles and their ends with a learned potential, and not DFT (142 atoms): 13 s on one shared H100.", "rev-vdW-DF2 force constants of an adsorbate by finite differences in our DFT code, 4 runs (142 atoms): 1,385 to 7,400 s each on 16 vCPUs (AMD EPYC, Intel Xeon)."]}